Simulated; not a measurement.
{"formula": "Th6Mn23", "space_group": "Fm-3m", "property": "Bader charges", "method": {"name": "r²SCAN, with Bader's analysis of the density", "program": "our DFT code", "known_error": "In our tests on over 100 crystals, our DFT code's and VASP's mean charges of an element differed by 0.01 e in the median, and by about 0.3 e at most, in perchlorates, where our DFT code's match a calculation with all the electrons."}, "notes": ["Sites are numbered by element in the order of the structure's list, and are given only where an element's atoms differ by 0.05 e or more.", "A Bader charge is not an oxidation state: in a salt it's usually smaller, and in an alloy it also counts how the atoms share the space.", "Our own script averages the atoms' charges, and gives any maximum of the density on a bond between two like atoms of a non-metal or metalloid to those atoms.", "Electrons between the atoms, as in an electride, count as an atom's unless the density has a maximum there.", "The values leave out spin–orbit coupling.", "The remaining notes are on the crystal's structure and ground state.", "r²SCAN can give a metal moments that are too large, or that the real one lacks, and can choose the wrong order.", "r²SCAN's large moments on Mn made several metals' volumes over 5% too large in our tests."], "caution": "The crystal's structure or ground state is in some doubt; see the notes after the results.", "values": {"mean_charges_e": {"Th": 0.96, "Mn": -0.25}, "charges_of_unlike_sites_e": {"Mn1": -0.3, "Mn2": -0.34, "Mn3": -0.1, "Mn4": -0.33}, "mean_basin_volumes_Å3": {"Th": 26.0, "Mn": 16.3}}, "structure": {"cell": {"a": 12.859}, "sites": [["Th", "24e", 0.3, 0, 0], ["Mn", "4a", 0, 0, 0], ["Mn", "24d", 0, 0.25, 0.25], ["Mn", "32f", 0.1202, 0.1202, 0.1202], ["Mn", "32f", 0.3226, 0.3226, 0.3226]], "relaxed_in": "r²SCAN", "starting_structure": "a measured one from the Crystallography Open Database"}, "ground_state": {"method": "r²SCAN", "program": "our DFT code", "energy_above_hull_meV_per_atom": 0, "magnetic_order": "ferrimagnetic"}, "notes_on_the_results": {"notes": ["The remaining notes are on the crystal's structure and ground state.", "Its volume ends 8% larger than in the measured structure from which it began, which is beyond the usual error."]}, "run_times": {"this_property": ["Our DFT code, r²SCAN single point with Bader charges (29 atoms, 6×6×6 k-mesh, spin-polarised): 58 s on 16 vCPUs (AMD EPYC)."]}}